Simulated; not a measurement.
{"formula": "Zr3GeC", "space_group": "Cmcm", "property": "electric field gradients and quadrupole couplings", "method": {"name": "r²SCAN", "program": "dft", "known_error": "In our tests on 74 crystals, 83 quadrupole couplings of various elements lay typically 10% from the measured ones, and within 25% four times in five, though small ones can be far off."}, "notes": ["The gradients are for atoms at rest. Vzz is the tensor's principal value of largest size. A coupling is the size of eQVzz/h, for the isotope's tabulated quadrupole moment Q (Stone, IAEA, INDC(NDS)-0833, 2021). A site's number counts its element's sites in the structure's order."], "caution": "Some of these results are doubtful; see the notes after them.", "structure": {"cell": {"a": 3.513, "b": 11.264, "c": 8.856}, "sites": [["Zr", "4c", 0, 0.0567, 0.25], ["Zr", "8f", 0, 0.3702, 0.0506], ["Ge", "4c", 0, 0.7491, 0.25], ["C", "4a", 0, 0, 0]], "relaxed_in": "r²SCAN", "starting_structure": "a calculated one, made by putting other elements into a structure from the Materials Project or the Crystallography Open Database and relaxing it with the learned potential PET-OMat"}, "values": {"sites": {"Zr1": {"Vzz_1e21_V_per_m2": 13.6, "asymmetry": 0.91, "isotope": "91Zr", "quadrupole_coupling_size_MHz": 57.9, "highest_NQR_line_MHz": 15.6}, "Zr2": {"Vzz_1e21_V_per_m2": 5.32, "asymmetry": 0.23, "isotope": "91Zr", "quadrupole_coupling_size_MHz": 22.7, "highest_NQR_line_MHz": 6.72}, "Ge": {"Vzz_1e21_V_per_m2": -2.71, "asymmetry": 0.31, "Vzz_axis": "along c", "isotope": "73Ge", "quadrupole_coupling_size_MHz": 12.9, "highest_NQR_line_MHz": 2.13}, "C": {"Vzz_1e21_V_per_m2": -0.33, "asymmetry": 0.45}}}, "ground_state": {"method": "r²SCAN", "program": "dft", "energy_above_hull_meV_per_atom": 0, "magnetic_order": "none"}, "notes_on_the_results": {"notes": ["By Löwdin's projections, Ge's p orbital along the axis of Vzz holds 1.15 electrons, and the two across it 1.06 each on average. These counts move charge from anions to cations, so they compare only between sites with like neighbours, and to about 0.03 electron. In our tests an imbalance of under 0.2 electron followed the gradient poorly.", "At Zr1, Zr2 and C, a coarser mesh of k-points may change the gradient by up to a quarter, or by 0.04 × 10²¹ V/m² where it is small.", "Where the asymmetry is near 1, Vzz's sign and axis say little."]}, "run_times": {"this_property": ["r²SCAN single point with electric field gradients, 2 runs (10 atoms): 13 s (1,080 k-points) and 18 s (2,304 k-points) on 16 vCPUs (AMD EPYC).", "r²SCAN single point (10 atoms, 576 k-points): 37 s on 4 vCPUs (AMD EPYC).", "Together these used 11 vCPU-minutes."]}}